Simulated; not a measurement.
{"formula": "NaAu4Ga2", "space_group": "P2_1/c", "property": "relaxed structure and formation energy", "method": {"name": "r²SCAN", "program": "dft", "known_error": "On alloys and other crystals with few anions or none in our tests, it missed measured formation enthalpies by 0.05 eV per atom and volumes by 1.5% on average. Its competing phases and elements may have used any of our builds. Put on one zero, their energies agreed within 0.13 meV per atom in nine of ten, but about one magnetic run in fifty ended in another state."}, "notes": ["A learned potential took the relaxation's first steps, and DFT finished it. No distortion of lower symmetry was looked for, except any that an order of spins or orbitals brings, so the crystal may be unstable against one.", "The values with spin–orbit coupling rest on a further run, with no atom moved. All the others leave it out.", "The hull is built from a list of measured and predicted phases of these elements, in the same method. Most of those were relaxed by a learned potential and then loosely by DFT, which in a few left the potential's cell as it was.", "In our tests the cohesive energies of 22 transition metals missed by 0.4 eV per atom on average, and a compound carries its elements' errors in proportion.", "The states at the Fermi level are averaged over about 0.1 eV.", "A label such as Au1 counts that element's sites, in the structure's order.", "The formation energy is relative to bcc Na, fcc Au and α-Ga.", "Our list of phases has no other structure of this formula, so none was compared."], "values": {"formation_energy_eV_per_atom": -0.297, "energy_above_hull_meV_per_atom": 0, "cohesive_energy_eV_per_atom": 3.22, "band_gap_eV": 0.0, "states_at_fermi_level_per_eV_per_atom": 0.2, "unenhanced_sommerfeld_coefficient_mJ_per_K2_per_mol_of_atoms": 0.48, "density_g_per_cm3": 12.31, "volume_Å3_per_atom": 18.31, "magnetic_order": "none", "formation_energy_with_spin_orbit_eV_per_atom": -0.305, "band_gap_with_spin_orbit_eV": 0.0, "states_at_fermi_level_with_spin_orbit_per_eV_per_atom": 0.21, "dimensions_of_bonding": 3, "is_polar": false, "nearest_neighbours_Å": {"Au–Ga": 2.55, "Na–Au": 3.01}, "neighbours": {"Na": "11 Au at 3.01 to 3.56 Å, 5 Ga at 3.16 to 3.47 Å and 1 Na at 3.68 Å", "Au1": "4 Ga at 2.61 to 2.85 Å, 5 Au at 2.86 to 3.05 Å and 3 Na (1 at 3.22, 1 at 3.23 and 1 at 3.25 Å)", "Au2": "3 Ga (1 at 2.55, 1 at 2.60 and 1 at 2.70 Å), 4 Au at 2.82 to 2.96 Å and 3 Na (1 at 3.01, 1 at 3.13 and 1 at 3.26 Å)", "Au3": "4 Ga (2 at 2.60 to 2.73 and 2 at 3.22 to 3.34 Å), 5 Au at 2.80 to 3.06 Å and 3 Na (1 at 3.07, 1 at 3.36 and 1 at 3.56 Å)", "Au4": "4 Ga (1 at 2.59, 2 at 2.71 and 1 at 2.84 Å), 5 Au at 2.80 to 3.05 Å and 2 Na at 3.21 and 3.27 Å", "Ga1": "7 Au at 2.55 to 2.85 Å, 1 Ga at 2.87 Å and 3 Na (1 at 3.20, 1 at 3.45 and 1 at 3.47 Å)", "Ga2": "9 Au (6 at 2.59 to 2.71 and 3 at 3.22 to 3.34 Å), 1 Ga at 3.04 Å and 2 Na at 3.16 and 3.30 Å"}, "lowest_mixture_of_other_formulas": [{"formula": "AuGa", "space_group": "Pnma", "share_of_atoms": 0.571, "formation_energy_eV_per_atom": -0.219, "structure_is_from": "the Materials Project"}, {"formula": "NaAu2", "space_group": "Fd-3m", "share_of_atoms": 0.429, "formation_energy_eV_per_atom": -0.386, "structure_is_from": "the Materials Project"}], "energy_above_that_mixture_meV_per_atom": -6}, "measured": ["Measured at an unlisted temperature: a = 8.293 Å, b = 7.361 Å, c = 9.220 Å and β = 116.15° (Smetana et al., Inorganic Chemistry, 2013; COD 4336567). The relaxed volume is 1.5% larger. In the measured cell, the relaxed fractional coordinates put every atom within 0.10 Å of its measured place.", "Measured: volume 18.04 Å³/atom (293 K, diffraction)."], "structure": {"cell": {"a": 8.267, "b": 7.387, "c": 9.293, "beta": 115.38}, "sites": [["Na", "4e", 0.2122, 0.0443, 0.1757], ["Au", "4e", 0.1486, 0.7191, 0.9267], ["Au", "4e", 0.167, 0.1019, 0.8403], ["Au", "4e", 0.3636, 0.1066, 0.5368], ["Au", "4e", 0.3801, 0.6463, 0.2666], ["Ga", "4e", -0.0002, 0.1303, 0.3855], ["Ga", "4e", 0.4849, 0.671, 0.5848]], "relaxed_in": "r²SCAN", "before_relaxation": {"source": "a measured one from the Crystallography Open Database", "space_group": "P2_1/c", "cell": {"a": 8.293, "b": 7.361, "c": 9.22, "beta": 116.15}, "sites": [["Na", "4e", 0.211, 0.0449, 0.1752], ["Au", "4e", 0.145, 0.7159, 0.9213], ["Au", "4e", 0.1768, 0.1033, 0.8441], ["Au", "4e", 0.3664, 0.1039, 0.5467], ["Au", "4e", 0.3709, 0.6542, 0.266], ["Ga", "4e", 0.0033, 0.1314, 0.3877], ["Ga", "4e", 0.4833, 0.6754, 0.585]]}}, "notes_on_the_results": {"notes": ["The relaxed crystal is itself among the listed phases, one from the Materials Project, and the Materials Project or the COD lists a sample in its space group.", "No lower state came from starting with parallel spins."]}, "run_times": {"relaxation_and_ground_state": ["The learned potential PET-MAD, first guess at the structure, which DFT may not use (28 atoms): 17 s on 4 vCPUs (AMD EPYC).", "r²SCAN single point, 2 runs (28 atoms): 57 s (72 k-points, light settings) and 59 s (3×3×3 k-mesh, spin-polarised) on 4 vCPUs.", "r²SCAN single point, 3 runs (28 atoms): from 21 s to 29 s (both of those: 72 k-points, spin-polarised, light settings) on 16 vCPUs (AMD EPYC), summing to 77 s.", "r²SCAN relaxation, 2 runs (28 atoms): 4 s (72 k-points, 6 steps) and 6 s (192 k-points, 5 steps) on one H100 GPU.", "r²SCAN single point with band energies (28 atoms, 96 k-points, bands at 162 k-points): 49 s on 16 vCPUs (AMD EPYC).", "r²SCAN single point with density of states (28 atoms, 36 k-points, 288-point k-mesh for the density of states): 68 s on 4 vCPUs (Intel Xeon 6975P-C).", "r²SCAN+SOC single point with density of states (28 atoms, 36 k-points, 288-point k-mesh for the density of states): 6 s on one H100 GPU.", "Together these used 47 vCPU-minutes and 16 s of an H100."]}}